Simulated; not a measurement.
{"formula": "Ba2TmInSe5", "space_group": "Cmc2_1", "property": "lattice thermal conductivity", "of": {"temperature_K": 600}, "method": {"name": "the phonons' Boltzmann equation with three-phonon, four-phonon and isotope scattering, and wave-like tunnelling between branches, on forces from r²SCAN+rVV10", "program": "Our DFT code, phono3py 4.13 and FourPhonon 1.3, with our own scripts for the force constants", "known_error": "In our test of r²SCAN near 300 K on 44 crystals that are bonded in three dimensions, it lay typically 13% above single crystals' measured values and 50% above polycrystals', and one in ten was off by a factor of 2."}, "notes": ["The crystal is taken as perfectly ordered, and any mixing of its elements on one kind of site, as in a solid solution, would usually lower the conductivity, and greatly if their masses differ widely.", "The conductivity is a mean over directions, for the perfect lattice as it is at 0 K, whether or not that survives to this temperature.", "The force constants were fitted to the forces in 78 randomly displaced supercells, with Born charges found by perturbation theory in our DFT code with r²SCAN.", "The strongest bonds set the cubic forces' share, which says little of a loosely held atom.", "The carriers' medians are weighted by the heat that each mode carries, and that of the free path needn't be the product of the other two. These medians follow whichever modes still carry the heat, so more scattering can raise them.", "The carriers' speed along a direction is only its part that way, and the figures that name no direction are of the mean.", "Branches are counted from the lowest at each wavevector.", "The phonons' mesh has 390 wavevectors, and a listed mode's share of the heat is that of all its equivalent wavevectors together. The modes nearest Γ also stand for the longer waves that the mesh misses, so their shares, and those of the lowest frequencies, depend on the mesh.", "Tunnelling between branches is in the conductivity, and is left out of the shares of the heat and of the medians.", "The 4f levels of Tm, which scatter phonons and hold heat in a real crystal, are left out.", "An element's sites are numbered in the order in which the structure lists them.", "Wavevectors q are in the reciprocal axes of the conventional cell.", "Our tests of these vibrations against measurement had no crystal with a partly filled 4f shell in the core.", "The remaining notes are on the crystal's structure and ground state.", "Tm is calculated as trivalent, with its 4f electrons held in the core, so their moment and levels are left out. Its PAW file is pslibrary's, regenerated with an added f projector that was set by agreement with VASP.", "Tm's empty 4f level may really lie below the conduction band, and narrow the gap.", "The gap in r²SCAN+rVV10 is typically 20 to 30% too narrow, by our tests."], "values": {"conductivity_W_per_m_K": 0.92, "conductivity_by_axis_W_per_m_K": {"a": 1.5, "b": 0.55, "c": 0.72}, "isotopically_pure_conductivity_W_per_m_K": 0.93, "conductivity_in_100_nm_grains_W_per_m_K": 0.79, "conductivity_by_axis_within_one_100_nm_grain_W_per_m_K": {"a": 1.3, "b": 0.46, "c": 0.59}, "frequency_below_which_heat_is_carried_in_100_nm_grains_cm-1": {"50%": 40, "90%": 97}, "percent_of_heat_by_the_lowest_three_branches_in_100_nm_grains": 53, "lattice_thermal_diffusivity_mm2_per_s": 0.66, "isochoric_heat_capacity_MJ_per_m3_K": 1.4, "heat_carriers": {"median_free_path_nm": 11, "median_speed_km_per_s": 1.6, "median_lifetime_ps": 6.4, "percent_of_heat_capacity_that_carries_half_the_heat": 1.3}, "heat_carriers_along_the_best_direction": {"median_speed_km_per_s": 1.3, "median_lifetime_ps": 5.2, "percent_of_heat_capacity_that_carries_half_the_heat": 1.6}, "heat_carriers_along_the_worst_direction": {"median_speed_km_per_s": 1.3, "median_lifetime_ps": 11, "percent_of_heat_capacity_that_carries_half_the_heat": 0.21}, "frequency_below_which_heat_is_carried_cm-1": {"50%": 35, "90%": 89}, "percent_of_heat_by_frequency_cm-1": {"0 to 20": 24, "20 to 40": 33, "40 to 60": 21, "60 to 80": 9, "80 to 100": 6, "100 to 120": 2, "120 to 140": 1, "over 140": 5}, "percent_of_heat_by_branch": {"1": 23, "2": 18, "3": 19, "4": 6, "5": 4, "6": 3, "7 to 54": 27}, "modes_that_carry_the_most_heat": [{"branch": 3, "at": "q = (1/13, 0, 0)", "equivalent_wavevectors": 2, "frequency_cm-1": 23, "speed_km_per_s": 3.8, "lifetime_ps": 21, "percent_of_heat": 3.2}, {"branch": 3, "at": "q = (0, 0, 1/5)", "equivalent_wavevectors": 2, "frequency_cm-1": 16, "speed_km_per_s": 3.1, "lifetime_ps": 35, "percent_of_heat": 2.9}, {"branch": 1, "at": "q = (1/13, 0, 1/5)", "equivalent_wavevectors": 4, "frequency_cm-1": 15, "speed_km_per_s": 1.9, "lifetime_ps": 46, "percent_of_heat": 2.8}, {"branch": 3, "at": "q = (1/13, 1/3, 0)", "equivalent_wavevectors": 4, "frequency_cm-1": 30, "speed_km_per_s": 3.4, "lifetime_ps": 9.5, "percent_of_heat": 1.9}, {"branch": 3, "at": "q = (0, 1/3, 1/5)", "equivalent_wavevectors": 4, "frequency_cm-1": 25, "speed_km_per_s": 3.0, "lifetime_ps": 13, "percent_of_heat": 1.9}, {"branch": 2, "at": "q = (1/13, 1/3, 1/5)", "equivalent_wavevectors": 8, "frequency_cm-1": 19, "speed_km_per_s": 1.9, "lifetime_ps": 17, "percent_of_heat": 1.8}, {"branch": 3, "at": "q = (1/13, 0, 1/5)", "equivalent_wavevectors": 4, "frequency_cm-1": 30, "speed_km_per_s": 3.7, "lifetime_ps": 7.2, "percent_of_heat": 1.6}, {"branch": 1, "at": "q = (0, 0, 1/5)", "equivalent_wavevectors": 2, "frequency_cm-1": 9, "speed_km_per_s": 1.9, "lifetime_ps": 56, "percent_of_heat": 1.6}], "heat_capacity_weighted_anharmonic_linewidth_percent_of_frequency": 3.3, "cubic_forces_at_classical_thermal_displacements_percent_of_harmonic": 30, "four_phonon_percent_of_heat_carrying_phonons_scattering": 12, "tunnelling_percent_of_conductivity": 17}, "structure": {"cell": {"a": 4.24, "b": 18.746, "c": 13.303}, "sites": [["Ba", "4a", 0, 0.1178, 0], ["Ba", "4a", 0, 0.1334, 0.3689], ["Tm", "4a", 0, 0.2108, 0.6641], ["In", "4a", 0, 0.4478, 0.2445], ["Se", "4a", 0, 0.0515, 0.6304], ["Se", "4a", 0, 0.2911, 0.0268], ["Se", "4a", 0, 0.3119, 0.3108], ["Se", "4a", 0, 0.3551, 0.6816], ["Se", "4a", 0, 0.495, 0.9158]], "relaxed_in": "r²SCAN+rVV10", "starting_structure": "a calculated one from the Open Quantum Materials Database"}, "ground_state": {"method": "r²SCAN+rVV10", "program": "our DFT code", "energy_above_hull_meV_per_atom": 0, "magnetic_order_without_4f_moments": "none"}, "notes_on_the_results": {"notes": ["The conductivity would be 13% higher without four-phonon scattering, and 2% lower in the relaxation-time approximation.", "Our own correction for the longest sound waves, which phono3py's mesh samples poorly, gives 10% of the conductivity.", "The grains' walls are taken to scatter every phonon. The conductivity in grains includes 0.16 W/(m K) of tunnelling, which was calculated again with the walls' scattering added to the modes' widths. The values by axis within one grain include tunnelling.", "Tunnelling isn't calculated again for the mean values without four-phonon scattering and with one isotope of each element, but is held at 0.16 W/(m K).", "By the fitted force constants, the lowest optical mode at Γ is 37 cm⁻¹, with 46% of its kinetic energy on Se (18% on Se1 and 10% on Se4), 25% on Tm, 18% on Ba and 12% on In; and the lowest mode of the waves that double the cell, at q = (0, 0, 1/2), is 23 cm⁻¹, moving the atoms mostly along b, with 40% of its kinetic energy on Se, 29% on Ba (16% on Ba2 and 13% on Ba1), 19% on Tm and 12% on In. Under 40 cm⁻¹ the fit can be off by tens of cm⁻¹, and can hide a weak instability. A mode can be low because its atoms are heavy, so these shares needn't show which atom is held most loosely.", "A separate calculation of its harmonic spectrum, by frozen waves, found no imaginary mode at its own wavevectors."]}, "run_times": {"this_property": ["Drawing of randomly displaced supercells: 2 s on 4 vCPUs (AMD EPYC).", "Our DFT code, r²SCAN+rVV10 single point, 82 runs: from 14 s (54 atoms, 4 k-points) to 3.0 min (90 atoms, 2×2×2 k-mesh) on 16 vCPUs, summing to 46 min.", "Our DFT code, r²SCAN DFPT permittivity and Born charges with their ground state, 2 runs (18 atoms): 6.0 min (40 k-points, 80-point k-mesh for the field's response in a reduced basis) and 24 min (120 k-points, 576-point k-mesh for the field's response in a reduced basis) on 16 vCPUs (AMD EPYC).", "phono3py and FourPhonon, phonon Boltzmann transport with three-phonon scattering and randomly sampled four-phonon processes, after a fit of force constants to given forces (18 atoms, 390 three-phonon q-points): 4.3 min on 16 vCPUs (AMD EPYC).", "Together these used 21 vCPU-hours."]}}